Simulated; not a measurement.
{"step": "SiH2F* → SiH2* + F*", "face": "HfSi(210)", "about": "Part of a network of reactions for the thermal atomic layer deposition of HfSi on itself. The slab was cut from the crystal at rev-vdW-DF2's lattice (a = 6.878, b = 3.778, c = 5.234 Å), and is 6.0 Å thick, with its lowest 42% of atoms held and Si outermost. In rev-vdW-DF2 it had the lowest surface energy of 39 endings of 9 low-index faces that aren't polar, each in its smallest cell, at chemical potentials midway between those of the film's equilibria with its two neighbouring solids. In rev-vdW-DF2's tests of this slab with Cl, CO and an adatom, a finer k-mesh than the energies' moved an energy of adsorption by up to 0.004 eV (0.2%), a wider cell (where the site was the same) by 0.009 eV (0.5%), and more held layers by 0.07 eV (4.1%), where the percentages are of those energies' mean size.", "method": "Plane-wave PAW DFT in our DFT code. rev-vdW-DF2 made the structures and vibrations, from starts that learned potentials proposed, and r²SCAN+rVV10, optB88-vdW and RPBE are single points on those structures. optB88-vdW is close kin to rev-vdW-DF2, so their agreement shows little, and RPBE has no dispersion, so it binds large fragments too weakly. A star marks what is adsorbed. Each fragment is alone in its cell on a clean face, where a film that grows is crowded and rough. Energies are electronic, with no zero-point energy unless they say so. The slab is Hf24Si24, with its lowest 20 atoms held, in a cell of 1.07 nm² by 22.5 Å, with a dipole correction. Its k-mesh is 2×2 shifted for structures and 3×3 for energies, which are extrapolated from a Gaussian smearing of 0.2 eV. Each energy had a search for lower electronic states. rev-vdW-DF2's also tested for a magnet, and the other methods have spin only where it found one. Wavenumbers are with the slab held still, so by the reduced mass the stretch of a bond to one of its atoms is too low, by up to about half where that atom is much the lighter. Reactants and products are each at their lowest found, and apart, from runs that aren't among those timed here. Atoms count as bonded within 1.22 times the sum of their covalent radii plus 0.1 Å, and hollows of different stacking aren't told apart.", "search": "The learned potential PET-MAD began 18 scans and 40 guesses with the bonds half made, and refined the lowest, which it also tried at 24 other places. Another learned potential climbed from 32 copies of the lowest tops. DFT tried 3 of the lowest paths, and a lower one may exist. Moves between sites and conformers are taken to be faster than the step. One calculator jumped between all these structures, which is the likely cause of any warning on its trajectory's energy.", "known_errors": ["Against 15 barriers of small molecules on Ru, Rh, Ir and NiAl, derived from measurements (three are those of functionals that match molecular beams, one of them RPBE), the mean absolute error was 0.41 eV (46% of the mean size) in rev-vdW-DF2, 0.50 (55%) in r²SCAN+rVV10, 0.35 (39%) in optB88-vdW and 0.16 (18%) in RPBE. On average rev-vdW-DF2 put the 7 from the gas 0.56 eV (77%) too low, the 5 splittings on the surface 0.29 eV (31%) too low and the 3 recombinations 0.28 eV (22%) too high. In rev-vdW-DF2, 29 differences between them of over 0.2 eV (0.87 on average) were 58% off, and 86% had the right sign. So rev-vdW-DF2 missed our pass mark (0.2 eV and 25%, with differences under 50% off and 85% right in sign). RPBE met it. Trends between faces are barely tested. No measured case had a halogen, a precursor or a large ligand, or was on Mo or a silicide.", "A random 162 steps were searched again on PET-MAD alone, about three times as hard and from another seed. In rev-vdW-DF2 its top was over 0.1 eV lower (about 14% of a typical barrier) in 24, and that much higher in 11. Only 10 of the lower ones were converged saddles that lead to the products, and those were at most 0.5 eV lower.", "As a test of the program alone, VASP made r²SCAN+rVV10 single points on the same structures for 1099 steps of smaller fragments without spin. Its barriers differed from our DFT code's by a mean 0.004 eV (0.6% of their mean size), and by at most 0.03."], "outcome": "The top is a saddle that was converged on DFT's forces, with a negative curvature along its mode. DFT relaxations from its two sides gave the structures before and after it. Those could stop at 0.05 eV/Å, so either may be a shelf and no true minimum.", "top_above_the_reactants_eV": {"rev-vdW-DF2": 0.29, "r²SCAN+rVV10": 0.43, "optB88-vdW": 0.22, "RPBE": 0.33, "range": "0.21 eV, 66% of their mean size (0.21 eV without RPBE)"}, "reaction_energy_eV": {"rev-vdW-DF2": -0.4, "r²SCAN+rVV10": -0.33, "optB88-vdW": -0.48, "RPBE": -0.44, "range": "0.15 eV, 36% of their mean size (0.15 eV without RPBE)", "signs": "agree"}, "rates": {"about": "By transition-state theory, at kT/h over the highest in free energy of the top and the two sides, with no tunnelling, diffusion or count of equivalent paths. Where two fragments meet, a constant is per site, and is to be multiplied by both coverages. The adsorbate's atoms vibrate harmonically on a rigid slab, with imaginary modes and those under 50 cm⁻¹ raised to that, which understates the entropy of what is loosely bound.", "°C": [200, 300, 400], "forward": {"rev-vdW-DF2_zero_point_change_to_the_top_eV": -0.05, "rev-vdW-DF2_prefactor_over_the_top_at_300_°C_per_s": "6.5e+12", "log10_rate_constant_per_s": {"rev-vdW-DF2": [10.3, 10.8, 11.1], "r²SCAN+rVV10": [8.7, 9.5, 10.0], "optB88-vdW": [11.0, 11.3, 11.6], "RPBE": [9.8, 10.4, 10.8], "range": [2.3, 1.8, 1.6], "range_without_RPBE": [2.3, 1.8, 1.6]}}, "backward": {"rev-vdW-DF2_zero_point_change_to_the_top_eV": -0.02, "rev-vdW-DF2_prefactor_over_the_top_at_300_°C_per_s": "3.8e+12", "log10_rate_constant_per_s": {"rev-vdW-DF2": [5.5, 6.7, 7.6], "r²SCAN+rVV10": [4.7, 6.1, 7.1], "optB88-vdW": [5.3, 6.6, 7.5], "RPBE": [4.5, 5.9, 6.9], "range": [1.0, 0.8, 0.7], "range_without_RPBE": [0.8, 0.6, 0.5]}}}, "in_rev-vdW-DF2": {"apart": {"SiH2F*": "Si to 2 Hf and 1 Si; H to 1 Hf (×2)", "F*": "F to 1 Hf", "SiH2*": "Si to 2 Hf and 1 Si; H to 1 Hf"}, "along_the_path": {"before": {"eV_against_the_top_on_the_structures_mesh": -0.16, "parting_F1–Si2_Å": 1.76, "bonded": "F to 1 Hf; Si to 3 Hf; H to 1 Hf"}, "top": {"eV_against_the_top_on_the_structures_mesh": 0.0, "parting_F1–Si2_Å": 2.25, "bonded": "F to 1 Hf; Si to 2 Hf; H to 1 Hf"}, "after": {"eV_against_the_top_on_the_structures_mesh": -0.52, "parting_F1–Si2_Å": 3.95, "bonded": "F to 1 Hf; Si to 2 Hf and 1 Si; H to 1 Hf"}}, "at_the_top": {"bonds_to_the_slab_Å": {"F1–Hf(s)": [2.05], "Si2–Hf(s)": [2.55, 3.0], "H4–Hf(s)": [2.11]}, "own_bonds_Å": {"F1–Si2": 2.25, "Si2–H3": 1.5, "Si2–H4": 1.62}, "bader_charge_e": -0.88, "bader_charges_e": {"F1": -0.77, "Si2": 1.15, "H3": -0.6, "H4": -0.66}, "work_function_eV": {"clean": 4.4, "with_it": 4.59}, "d_band_centre_of_the_bonded_atoms_when_clean_eV": 1.4, "largest_move_of_a_slab_atom_Å": 0.35, "wavenumbers_cm-1": "189i 107 137 183 292 390 484 521 656 1161 1505 2090", "structure_Å": "F1 0.00 0.00 1.71; Si2 1.89 -1.18 1.41; H3 2.07 -1.02 2.90; H4 1.46 -2.74 1.53; Hf(s) -0.35 0.86 -0.11; Hf(s) 2.62 -0.39 -0.90; Hf(s) 1.95 -3.63 -0.31"}}, "run_times": ["a search for a fragment's poses with the learned potential PET-MAD (52 atoms): 114 s on 16 vCPUs (Intel Xeon).", "a search for a step's saddles with the learned potential PET-MAD (52 atoms): 310 s on 16 vCPUs (AMD EPYC).", "rev-vdW-DF2 search for a saddle and its ends in our DFT code, with the learned potential PET-MAD choosing the steps (52 atoms): 338 s on 16 vCPUs (AMD EPYC).", "rev-vdW-DF2 relaxation of a slab in our DFT code (48 atoms): 69 s on 16 vCPUs (Intel Xeon).", "rev-vdW-DF2 single point on a slab in our DFT code, with a search for lower electronic states, 3 runs (48 to 52 atoms): 25 to 450 s each on 16 vCPUs (Intel Xeon).", "r²SCAN+rVV10 single point on a slab in our DFT code, with a search for lower electronic states, 2 runs (48 to 52 atoms): 90 to 339 s each on 16 vCPUs (AMD EPYC, Intel Xeon).", "optB88-vdW single point on a slab in our DFT code, with a search for lower electronic states, 2 runs (48 to 52 atoms): 50 to 78 s each on 16 vCPUs (AMD EPYC, Intel Xeon).", "RPBE single point on a slab in our DFT code, with a search for lower electronic states, 2 runs (48 to 52 atoms): 24 to 69 s each on 16 vCPUs (AMD EPYC, Intel Xeon).", "searches for saddles and their ends with a learned potential, and not DFT (52 atoms): 18 s on one shared H100.", "rev-vdW-DF2 force constants of an adsorbate by finite differences in our DFT code (52 atoms): 322 s on 16 vCPUs (AMD EPYC)."]}